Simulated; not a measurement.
{"formula": "Na2Mg2FeH8", "space_group": "Pbam", "property": "electronic permittivity and Born charges", "method": {"name": "HSE06 perturbation theory, with the ions held, on the structure from r²SCAN", "program": "dft", "known_error": "In our tests of HSE06 on 19 crystals without moments, the electronic permittivity was typically 2% from the measured one, and at worst 35% too low."}, "notes": ["The indices and the reflectance, at normal incidence, hold well below the gap and above the vibrations, and the polarisability is by Clausius and Mossotti's relation. A single permittivity is a mean over directions, and the single index and the reflectance follow from the mean electronic permittivity. The principal indices are listed lowest first, and the birefringence is their spread.", "Tensors have x along a and y in the plane of a and b, and a Born tensor is that of the atom at its site's listed position, with a row for each direction of the field. An element's sites are numbered in the structure's order.", "The structure's stability wasn't tested in HSE06.", "The remaining notes are on the crystal's structure and ground state.", "The gap in r²SCAN is typically 20 to 30% too narrow, by our tests."], "structure": {"cell": {"a": 5.243, "b": 10.894, "c": 4.435}, "sites": [["Na", "4g", 0.0007, 0.3598, 0], ["Mg", "4h", 0.0371, 0.129, 0.5], ["Fe", "2a", 0, 0, 0], ["H", "4g", 0.0336, 0.1454, 0], ["H", "4h", 0.1449, 0.7191, 0.5], ["H", "8i", 0.216, 0.9882, 0.2436]], "relaxed_in": "r²SCAN", "starting_structure": "a calculated one from the Materials Cloud three-dimensional crystals database, as copied in the data set Massive Atomic Diversity"}, "values": {"electronic_permittivity": 3.41, "refractive_index": 1.85, "principal_refractive_indices": [1.779, 1.853, 1.909], "birefringence": 0.13, "reflectance_below_the_gap": 0.089, "electronic_polarisability_Å3_per_formula_unit": 13.5, "electronic_permittivity_tensor": [[3.16, 0, 0], [0, 3.44, 0], [0, 0, 3.64]], "born_charges_e": [{"site": "Na", "mean": 1.09, "tensor": [[1.2, 0.01, 0], [-0.01, 1.09, 0], [0, 0, 0.97]]}, {"site": "Mg", "mean": 1.83, "tensor": [[1.45, 0, 0], [0.15, 1.86, 0], [0, 0, 2.18]]}, {"site": "Fe", "mean": -1.81, "tensor": [[-1.58, 0.02, 0], [0.01, -1.7, 0], [0, 0, -2.16]]}, {"site": "H1", "mean": -0.4, "tensor": [[-0.07, -0.08, 0], [-0.12, -0.96, 0], [0, 0, -0.16]]}, {"site": "H2", "mean": -0.95, "tensor": [[-1.02, 0.27, 0], [0.27, -1.0, 0], [0, 0, -0.82]]}, {"site": "H3", "mean": -0.33, "tensor": [[-0.38, 0.02, -0.25], [0.02, -0.07, 0.02], [-0.43, 0.05, -0.55]]}]}, "ground_state": {"method": "r²SCAN", "program": "dft", "energy_above_hull_meV_per_atom": 0, "magnetic_order": "none"}, "run_times": {"this_property": ["HSE06 single point (26 atoms, 18 k-points): 23 s on 16 vCPUs (Intel Xeon).", "HSE06 DFPT permittivity and Born charges with their ground state (26 atoms, 18 k-points, further k-points of its own for the field's response): 67 s on 16 vCPUs (Intel Xeon).", "Together these used 24 vCPU-minutes."]}}